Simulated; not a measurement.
{"formula": "KBrO4", "space_group": "Pnma", "property": "effective masses", "method": {"name": "r²SCAN without spin–orbit coupling or phonons, as the bare bands' conductivity masses, averaged over each edge's carriers at 300 K", "program": "The DFT code and BoltzTraP2 26.3.1", "known_error": "We have no test on bands as narrow as its holes', whose masses depend strongly on the functional, and whose real carriers often hop as small polarons, while in our tests the electrons' masses of 12 semiconductors were 8% off HSE06's."}, "notes": ["A carrier's mass is the harmonic mean over directions.", "The distance to the next band is the least at one k-point, among the states within 0.1 eV of the edge.", "Coordinates of k are in the reciprocal axes of the conventional cell.", "The remaining notes are on the crystal's structure and ground state.", "The gap in r²SCAN is typically 20 to 30% too narrow, by our tests."], "structure": {"cell": {"a": 8.926, "b": 5.881, "c": 7.492}, "sites": [["K", "4c", 0.1779, 0.25, 0.1615], ["Br", "4c", 0.0719, 0.25, 0.6845], ["O", "4c", 0.2125, 0.25, 0.5474], ["O", "4c", 0.4149, 0.25, 0.9235], ["O", "8d", 0.0815, 0.0259, 0.8111]], "relaxed_in": "r²SCAN", "starting_structure": "a measured one from the Crystallography Open Database"}, "values": {"electron_mass_mₑ": 0.84, "electron_masses_by_direction_mₑ": {"along b": 0.74, "along c": 0.82, "along a": 0.99}, "electron_density_of_states_mass_mₑ": 0.81, "effective_density_of_conduction_states_at_300_K_per_cm3": 1.8e+19, "conduction_bottom_at": "Γ", "distance_to_the_next_conduction_band_eV": 0.47, "hole_mass_mₑ": 10, "hole_masses_by_direction_mₑ": {"along b": 6.4, "along c": 10, "along a": 28}, "hole_density_of_states_mass_mₑ": 15, "effective_density_of_valence_states_at_300_K_per_cm3": 1.4e+21, "valence_top_at": "near k = (0, 0, 0.29)", "distance_to_the_next_valence_band_eV": 0.0}, "ground_state": {"method": "r²SCAN", "program": "dft", "energy_above_hull_meV_per_atom": 260, "magnetic_order": "none"}, "run_times": {"this_property": ["r²SCAN single point with band energies, 5 runs (24 atoms, 24 k-points): from 9 s (bands at 36 k-points) to 26 s (bands at 320 k-points) on 16 vCPUs (AMD EPYC), summing to 1.7 min.", "r²SCAN single point with band energies (24 atoms, 24 k-points, bands at 1 k-point): 11 s on 4 vCPUs (AMD EPYC).", "BoltzTraP2, band interpolation and Boltzmann transport (24 atoms, 14 bands, 324 irreducible k-points): 7 s on 4 vCPUs (AMD EPYC).", "Together these used 29 vCPU-minutes."]}}